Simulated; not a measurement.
{"formula": "Sr2CuSi2O7", "space_group": "P-42_1m", "property": "refractive index and optical absorption", "method": {"name": "r²SCAN by independent particles, moved to HSE06's gap, without excitons, local fields, phonons or spin–orbit coupling", "program": "dft", "known_error": "We have no test on magnets, and in our tests on 54 other crystals with direct gaps over 1.2 eV, it missed the refractive index measured below the gap by 3% on average."}, "notes": ["The onsets share the error of HSE06's gap. In our tests on nine magnetic oxides of copper, HSE06's gap was always wider than the measured one, by 1.4 eV on average.", "The remaining notes are on the crystal's structure and ground state.", "r²SCAN can choose the wrong magnetic order, or give one to a crystal that really has none."], "caution": "Some of these results are doubtful; see the notes after them.", "structure": {"cell": {"a": 8.126, "c": 5.047}, "sites": [["Sr", "4e", 0.1662, 0.6662, 0.4918], ["Cu", "2a", 0, 0, 0], ["Si", "4e", 0.3637, 0.8637, 0.0364], ["O", "2c", 0, 0.5, 0.8488], ["O", "4e", 0.3651, 0.8651, 0.7194], ["O", "8f", 0.081, 0.1931, 0.8219]], "relaxed_in": "r²SCAN", "starting_structure": "a calculated one from the Materials Project"}, "values": {"refractive_index_at_long_wavelengths": 1.65, "electronic_permittivity": 2.71, "refractive_index_at_589_nm": 1.67, "refractive_index_at_589_nm_by_polarisation": {"across c": 1.68, "along c": 1.64}, "birefringence_at_long_wavelengths": 0.033, "birefringence_at_589_nm": 0.043, "abbe_number": 42, "onset_of_direct_absorption_at_1_per_μm_eV": 3.96, "onset_above_band_gap_eV": 0.02, "onset_of_direct_absorption_at_10_per_μm_eV": 3.96, "direct_absorption_at_589_nm_per_μm": 0, "efficiency_of_an_ideal_solar_cell_0.5_μm_thick_by_direct_absorption_percent": 0.0}, "ground_state": {"method": "r²SCAN", "program": "dft", "energy_above_hull_meV_per_atom": 37, "magnetic_order": "antiferromagnetic"}, "notes_on_the_results": {"notes": ["Every transition is moved up by 2.55 eV, which makes the least direct gap 3.96 eV, as in HSE06. That is also its band gap, to within 0.02 eV.", "The transition across r²SCAN's least direct gap, at Γ, is weak: its Kane energy 2|p|²/m is 0.02 eV, as a mean over polarisations (0.03 across c and 0.00 along c). That is summed over the 2 transitions within about 0.03 eV of the lowest. No transition at that point up to 3.0 eV higher has a mean Kane energy of 1 eV. But absorption is strong just above that gap, so the transition across the least direct gap doesn't describe the edge.", "Some polarisation reaches 1 per μm at 3.96 eV, and each has done so by 4.25 eV. But they don't all reach it at once until 4.53 eV. By axis, it is first reached at 3.96 eV across c and 4.25 eV along c.", "Up to 11 eV, the mean ε₂, smoothed, has peaks of 0.69 at 4.6 eV, 0.42 at 5.8 eV, 0.42 at 6.6 eV and 0.67 at 7.3 eV.", "The shift exceeds the gap that it corrects, so the strength of the absorption near the edge is uncertain. Where that absorption is strong, the index is uncertain too, even at long wavelengths. In a magnet one shift for all transitions is crude, and those within an ion's own shell, which colour many such crystals, are missing.", "The remaining notes are on the crystal's structure and ground state.", "Without a U, the gap in r²SCAN of a compound with moments on an open d shell can be several times too narrow."]}, "run_times": {"this_property": ["HSE06 single point with band energies (24 atoms, 36 k-points, bands at 3 k-points, spin-polarised): 5.0 min on 16 vCPUs (AMD EPYC).", "r²SCAN single point with independent-particle optics, 2 runs (24 atoms, 128 k-points, spin-polarised): 43 s (1 k-point for the optics, 51 empty bands) and 7.0 min (92 empty bands) on 16 vCPUs (AMD EPYC).", "Together these used 3.4 vCPU-hours."]}}